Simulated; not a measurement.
{"formula": "Rb3LaU2Te6", "space_group": "C2/m", "property": "band gap", "method": {"name": "HSE06, without phonons or spin–orbit coupling", "program": "dft", "known_error": "We have no test on such magnets, and in our tests on four magnetic dioxides of actinides HSE06 missed the measured gap by 0.3 eV on average."}, "notes": ["Whether the gap is direct is judged in the zone of the magnetic cell, which is twice as large as the crystal's primitive cell and folds its bands.", "Spin–orbit coupling, which is left out, splits a partly filled f shell, and may change this gap markedly.", "The remaining notes are on the crystal's structure and ground state.", "A partly filled 5f shell has several states in r²SCAN, and a calculation can end in one that is up to 0.1 eV per atom above the lowest, with another gap and another ranking of the magnetic orders.", "The ground state's moments on uranium are the spins alone, without the orbital moments that spin–orbit coupling brings. The real moments on uranium, and their order, may be quite different, or they may vanish.", "r²SCAN+rVV10 can choose the wrong magnetic order, or give one to a crystal that really has none."], "caution": "The crystal's structure or ground state is in some doubt; see the notes after the results.", "structure": {"cell": {"a": 8.054, "b": 13.946, "c": 8.85, "beta": 107.67}, "sites": [["Rb", "2a", 0, 0, 0], ["Rb", "4g", 0, 0.3348, 0], ["La", "2d", 0, 0.5, 0.5], ["U", "4h", 0, 0.1668, 0.5], ["Te", "4i", 0.2317, 0, 0.708], ["Te", "8j", 0.2384, 0.3312, 0.7086]], "relaxed_in": "r²SCAN+rVV10", "starting_structure": "a calculated one from the Alexandria database"}, "values": {"band_gap_eV": 1.42, "gap_type": "indirect, but nearly direct", "least_direct_gap_eV": 1.44, "band_gap_with_spin_orbit_eV": null}, "ground_state": {"method": "r²SCAN+rVV10", "program": "dft", "energy_above_hull_meV_per_atom": 0, "band_gap_eV": 0.59, "band_gap_with_spin_orbit_eV": 0.42, "magnetic_order": "antiferromagnetic"}, "notes_on_the_results": {"notes": ["HSE06 with spin–orbit coupling isn't set up here for magnets. The change that the coupling makes in r²SCAN+rVV10 would leave a gap of 1.24 eV, but what it does to this partly filled shell there needn't hold in HSE06.", "The remaining notes are on the crystal's structure and ground state.", "The ground state's band edges weren't searched for again with spin–orbit coupling, so its gap with that may be too wide."]}, "run_times": {"this_property": ["HSE06 single point with band energies, 2 runs (24 atoms, 6 k-points, bands at 7 k-points, spin-polarised): 41 to 58 min each on 32 vCPUs (Intel Xeon).", "PBEsol+U single point, with its SCF unconverged (24 atoms, 4 k-points, spin-polarised): 21 min on 4 vCPUs (Intel Xeon).", "PBEsol+U single point (24 atoms, 4 k-points, spin-polarised): 16 min on 16 vCPUs (Intel Xeon).", "PBEsol+U single point (24 atoms, 4 k-points, spin-polarised): 36 s on 4 vCPUs (Intel Xeon).", "PBEsol+U search for the lowest filling of the orbitals (24 atoms, 4 k-points, spin-polarised, light settings): 16 min on 4 vCPUs (Intel Xeon).", "Together these used 59 vCPU-hours."]}}